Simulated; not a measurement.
{"formula": "C20H23N3O6S2", "space_group": "P1", "property": "relaxed structure and formation energy", "method": {"name": "r²SCAN+rVV10", "program": "dft", "known_error": "On molecular and organic crystals with hydrogen in our tests, none with a Hubbard U, it put 14 formation energies 0.1 eV per atom below their measured enthalpies, and made volumes 5% too small, on average. Its competing phases and elements may have used any of our builds. Put on one zero, their energies agreed within 0.13 meV per atom in nine of ten, but about one magnetic run in fifty ended in another state."}, "notes": ["The hull is built from a list of measured and predicted phases of these elements, in the same method. Most of those were relaxed by a learned potential and then loosely by DFT, which in a few left the potential's cell as it was.", "The formation energy leaves out zero-point energy, which matters with so much hydrogen.", "The cohesive energy is relative to free atoms, and not to free molecules.", "An organic compound can lie far above the hull and still keep, since its bonds change only over high barriers.", "The groups are judged by their atoms' distances, and leave out bonds to metals.", "A label such as C1 counts that element's sites, in the structure's order.", "The formation energy is relative to graphite, H₂ molecules, O₂ molecules, N₂ molecules and orthorhombic S₈.", "Our list of phases has no other structure of this formula, so none was compared."], "caution": "Some of these results are doubtful; see the notes after them.", "values": {"formation_energy_eV_per_atom": -0.2, "energy_above_hull_meV_per_atom": 264, "cohesive_energy_eV_per_atom": 4.75, "band_gap_eV": 0.87, "gap_is_direct": false, "least_direct_gap_eV": 0.96, "density_g_per_cm3": 1.51, "volume_Å3_per_atom": 9.51, "magnetic_order": "none", "covalent_groups_of_non_metals_per_formula_unit": {"C14H17N2S": 1, "C6H4NO5S": 1, "H2O": 1}, "dimensions_of_bonding": 0, "is_polar": true, "nearest_neighbours_Å": {"H–O": 0.97, "C–H": 1.08, "O–N": 1.23, "C–N": 1.34, "C–C": 1.37, "O–S": 1.46, "C–S": 1.74}, "neighbours": {"C1, C3, C7, C8, C11, C12, C13, C15, C17 and C20": "1 H at 1.08 to 1.09 Å and 2 C at 1.37 to 1.42 Å (C–C–C 112 to 127°)", "C2": "2 C at 1.39 Å and 1 N at 1.46 Å", "C4": "3 C at 1.42 Å", "C5, C6 and C10": "3 H at 1.09 to 1.10 Å and 1 N at 1.45 to 1.46 Å", "C9 and C14": "2 C at 1.39 to 1.40 Å (121 to 126° apart) and 1 S at 1.76 to 1.78 Å", "C16 and C19": "1 H at 1.08 Å, 1 N at 1.35 Å and 1 C at 1.37 Å (N–C–C 121°)", "C18": "1 N at 1.34 Å, 1 C at 1.40 Å (N–C–C 127°) and 1 S at 1.74 Å", "H1, H2, H3, H4, H6, H7, H8, H9, H10, H11, H13, H14, H15, H16, H17, H18, H19, H20, H21, H22 and H23": "1 C at 1.08 to 1.10 Å", "H5 and H12": "1 O at 0.97 Å, facing 1 O at 1.91 to 1.96 Å (O–H···O 147 to 156°)", "O1 and O3": "1 N at 1.23 Å", "O2": "2 H at 0.97 Å (107° apart)", "O4, O5 and O6": "1 S at 1.46 to 1.47 Å", "N1 and N3": "3 C at 1.34 to 1.46 Å", "N2": "2 O at 1.23 Å (124° apart) and 1 C at 1.46 Å", "S1": "3 O (2 at 1.46 and 1 at 1.47 Å) and 1 C at 1.78 Å", "S2": "2 C at 1.74 and 1.76 Å (91° apart)"}, "lowest_mixture_of_other_formulas": [{"formula": "C", "share_of_atoms": 0.367}, {"formula": "H2O", "space_group": "R-3", "share_of_atoms": 0.296, "formation_energy_eV_per_atom": -1.067, "structure_is_from": "the Materials Project"}, {"formula": "(NH4)2S", "space_group": "Fm-3m", "share_of_atoms": 0.238, "formation_energy_eV_per_atom": -0.377, "structure_is_from": "OQMD"}, {"formula": "(NH4)2CO3·H2O", "space_group": "Pnma", "share_of_atoms": 0.052, "formation_energy_eV_per_atom": -0.855, "structure_is_from": "OQMD"}, {"formula": "(NH4)2S5", "space_group": "P2_1/c", "share_of_atoms": 0.046, "formation_energy_eV_per_atom": -0.3, "structure_is_from": "the Materials Project"}], "energy_above_that_mixture_meV_per_atom": 264}, "structure": {"cell": {"a": 7.448, "b": 7.794, "c": 9.884, "alpha": 105.81, "beta": 108.42, "gamma": 95.32}, "sites": [["C", "1a", 0, 0, 0], ["C", "1a", 0.0096, 0.4853, 0.6884], ["C", "1a", 0.1237, 0.0075, 0.2576], ["C", "1a", 0.1596, 0.0502, 0.1369], ["C", "1a", 0.1801, 0.5723, 0.3877], ["C", "1a", 0.2183, 0.5795, 0.1447], ["C", "1a", 0.3465, 0.1401, 0.1581], ["C", "1a", 0.4008, 0.1742, 0.0464], ["C", "1a", 0.5814, 0.2655, 0.0619], ["C", "1a", 0.6079, 0.7808, 0.0892], ["C", "1a", 0.6324, 0.3153, 0.5986], ["C", "1a", 0.635, 0.2944, 0.9458], ["C", "1a", 0.6783, 0.503, 0.636], ["C", "1a", 0.7777, 0.2131, 0.6046], ["C", "1a", 0.8222, 0.3894, 0.9913], ["C", "1a", 0.8246, 0.9141, 0.9881], ["C", "1a", 0.8685, 0.5902, 0.6811], ["C", "1a", 0.9187, 0.4384, 0.147], ["C", "1a", 0.9453, 0.9215, 0.2398], ["C", "1a", 0.9691, 0.2968, 0.6501], ["H", "1a", 0.01, 0.03, 0.9017], ["H", "1a", 0.084, 0.2204, 0.6549], ["H", "1a", 0.0785, 0.6287, 0.4386], ["H", "1a", 0.1509, 0.6631, 0.0779], ["H", "1a", 0.1678, 0.9544, 0.61], ["H", "1a", 0.2101, 0.4494, 0.4175], ["H", "1a", 0.2376, 0.0383, 0.3659], ["H", "1a", 0.2395, 0.4572, 0.0699], ["H", "1a", 0.313, 0.6733, 0.4324], ["H", "1a", 0.2995, 0.126, 0.9307], ["H", "1a", 0.3569, 0.6579, 0.2265], ["H", "1a", 0.3889, 0.9722, 0.6415], ["H", "1a", 0.4524, 0.1788, 0.2715], ["H", "1a", 0.4843, 0.2472, 0.5667], ["H", "1a", 0.4983, 0.8125, 0.0018], ["H", "1a", 0.5343, 0.2447, 0.8309], ["H", "1a", 0.5672, 0.5836, 0.6322], ["H", "1a", 0.5863, 0.8288, 0.1958], ["H", "1a", 0.6022, 0.6343, 0.0563], ["H", "1a", 0.7002, 0.8768, 0.8853], ["H", "1a", 0.8881, 0.4232, 0.9166], ["H", "1a", 0.9064, 0.7354, 0.7079], ["H", "1a", 0.9132, 0.8884, 0.3305], ["O", "1a", 0.2442, 0.7428, 0.7624], ["O", "1a", 0.2816, 0.0349, 0.6202], ["O", "1a", 0.336, 0.4859, 0.7549], ["O", "1a", 0.5552, 0.9189, 0.4068], ["O", "1a", 0.6473, 0.9364, 0.6695], ["O", "1a", 0.8856, 0.9024, 0.5474], ["N", "1a", 0.0994, 0.5319, 0.2258], ["N", "1a", 0.2103, 0.5774, 0.7386], ["N", "1a", 0.7972, 0.8746, 0.1062], ["S", "1a", 0.7114, 0.9719, 0.5523], ["S", "1a", 0.7727, 0.3629, 0.2348]], "relaxed_in": "r²SCAN+rVV10", "before_relaxation": {"source": "a measured one from the Crystallography Open Database", "space_group": "P1", "cell": {"a": 7.572, "b": 7.872, "c": 9.88, "alpha": 104.45, "beta": 108.24, "gamma": 96.22}, "sites": [["C", "1a", 0, 0, 0], ["C", "1a", 0.0004, 0.4768, 0.6853], ["C", "1a", 0.1208, 0.0028, 0.2538], ["C", "1a", 0.1559, 0.048, 0.1342], ["C", "1a", 0.1726, 0.5547, 0.3827], ["C", "1a", 0.2102, 0.5776, 0.1433], ["C", "1a", 0.3441, 0.137, 0.1554], ["C", "1a", 0.3985, 0.1719, 0.046], ["C", "1a", 0.5795, 0.2625, 0.0597], ["C", "1a", 0.6156, 0.7727, 0.0906], ["C", "1a", 0.6309, 0.3072, 0.5933], ["C", "1a", 0.6326, 0.2931, 0.946], ["C", "1a", 0.6758, 0.4913, 0.6304], ["C", "1a", 0.7725, 0.2078, 0.6003], ["C", "1a", 0.8178, 0.3878, 0.9913], ["C", "1a", 0.8277, 0.9136, 0.9889], ["C", "1a", 0.8644, 0.579, 0.6773], ["C", "1a", 0.9123, 0.4324, 0.1429], ["C", "1a", 0.9475, 0.916, 0.2382], ["C", "1a", 0.9612, 0.2902, 0.6468], ["H", "1a", 0.0144, 0.0277, 0.9174], ["H", "1a", 0.0569, 0.2247, 0.6521], ["H", "1a", 0.0871, 0.6006, 0.4298], ["H", "1a", 0.1431, 0.635, 0.0737], ["H", "1a", 0.1758, 0.9611, 0.6164], ["H", "1a", 0.1931, 0.4427, 0.4003], ["H", "1a", 0.2188, 0.0332, 0.3458], ["H", "1a", 0.2413, 0.4722, 0.0902], ["H", "1a", 0.2915, 0.6388, 0.4236], ["H", "1a", 0.3072, 0.1321, 0.9504], ["H", "1a", 0.3248, 0.6585, 0.2133], ["H", "1a", 0.3768, 0.9831, 0.6244], ["H", "1a", 0.4341, 0.1729, 0.2515], ["H", "1a", 0.5052, 0.2492, 0.5634], ["H", "1a", 0.5169, 0.8055, 0.0195], ["H", "1a", 0.5515, 0.2538, 0.8467], ["H", "1a", 0.5802, 0.5571, 0.6242], ["H", "1a", 0.5991, 0.8032, 0.1856], ["H", "1a", 0.6094, 0.6461, 0.0565], ["H", "1a", 0.7261, 0.8841, 0.8991], ["H", "1a", 0.8721, 0.4178, 0.9258], ["H", "1a", 0.8968, 0.7031, 0.7023], ["H", "1a", 0.9286, 0.8877, 0.3193], ["O", "1a", 0.2368, 0.7329, 0.7765], ["O", "1a", 0.2763, 0.0288, 0.6209], ["O", "1a", 0.3219, 0.4796, 0.7413], ["O", "1a", 0.5595, 0.9183, 0.4032], ["O", "1a", 0.6394, 0.9298, 0.6623], ["O", "1a", 0.8798, 0.9046, 0.548], ["N", "1a", 0.0911, 0.5275, 0.2232], ["N", "1a", 0.2013, 0.5695, 0.7388], ["N", "1a", 0.802, 0.8701, 0.1061], ["S", "1a", 0.7074, 0.9687, 0.5485], ["S", "1a", 0.7682, 0.3534, 0.2309]]}}, "measured": ["Measured at 100 K: a = 7.572 Å, b = 7.872 Å, c = 9.880 Å, α = 104.45°, β = 108.24° and γ = 96.22° (Dai et al., CrystEngComm, 2014; COD 7213605). The relaxed volume is 3.2% smaller. In the measured cell, the relaxed fractional coordinates put every atom but H within 0.19 Å of its measured place, and every H within 0.24 Å. A measured place of H is often rough, above all where it was found with X-rays, which hardly see H and put it too near the atom that it is bonded to."], "notes_on_the_results": {"notes": ["DFT reaches this structure both by itself and after a learned potential has taken the relaxation's first steps. No distortion of lower symmetry was looked for, except any that an order of spins or orbitals brings, so the crystal may be unstable against one.", "The strongest bonds, judged by their lengths, form separate C₁₄H₁₇N₂S, C₆H₄O₅NS and H₂O groups, and the shortest contact between those is H–O at 1.91 Å. Between atoms other than H it is O–O at 2.82 Å.", "No moments survive from a start with parallel spins.", "The band gap is indirect, from the zone-boundary point k = (0.5, 0.5, −0.5) to Γ. The least direct gap lies at the zone-boundary point k = (0.5, 0.5, −0.5). Here k is in the reciprocal axes of the conventional cell.", "In our tests on crystals of molecules, so narrow a gap in r²SCAN+rVV10 was typically 25 to 40% narrower than HSE06's, which may itself be too narrow."]}, "run_times": {"relaxation_and_ground_state": ["The learned potential PET-MAD, first guess at the structure, which DFT may not use (54 atoms): 49 s on 4 vCPUs (AMD EPYC).", "r²SCAN+rVV10 single point, 2 runs (54 atoms, spin-polarised): 13 s (18 k-points) and 25 s (3×3×3 k-mesh) on 16 vCPUs (AMD EPYC).", "r²SCAN+rVV10 relaxation, 5 runs (54 atoms): from 16 s (3×3×3 k-mesh, 2 steps) to 46 s (18 k-points, 14 steps) on 16 vCPUs (AMD EPYC), summing to 2.6 min.", "r²SCAN+rVV10 single point with band energies, 2 runs (54 atoms, 48 k-points): 42 s (bands at 44 k-points) and 56 s (bands at 180 k-points) on 16 vCPUs (AMD EPYC).", "Together these used 81 vCPU-minutes."]}}